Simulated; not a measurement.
{"formula": "Nb5Si2As", "space_group": "I4/mcm", "property": "plasma frequency and Fermi velocity", "method": {"name": "r²SCAN", "program": "The DFT code and BoltzTraP2 26.3.1", "known_error": "In our tests on 28 metals, its plasma frequencies missed the measured ones by 13% in the median and were mostly too high, most of all in the magnets Fe and FeSn, at 1.7 and 2.6 times the measured."}, "notes": ["BoltzTraP2 interpolated the bands from 1352 irreducible k-points. The sums over the Fermi surface are at 300 K, without spin–orbit coupling. The plasma frequency is Drude's, unscreened. All electrons are taken to have one mean free path λ, which isn't calculated. Correlations that make electrons heavier are left out."], "structure": {"cell": {"a": 6.603, "c": 11.906}, "sites": [["Nb", "4c", 0, 0, 0], ["Nb", "16l", 0.1647, 0.6647, 0.1476], ["Si", "8h", 0.3704, 0.8704, 0], ["As", "4a", 0, 0, 0.25]], "relaxed_in": "r²SCAN", "starting_structure": "a calculated one from the Alexandria database"}, "values": {"plasma_frequency_eV": 4.51, "rms_fermi_velocity_1e5_m_per_s": 5.07, "resistivity_times_mean_free_path_1e-16_ohm_m2": 12.7, "lowest_plasma_frequency_eV": 4.35, "highest_plasma_frequency_eV": 4.82, "resistivity_times_mean_free_path_along_best_axis_1e-16_ohm_m2": 11.6, "resistivity_times_mean_free_path_along_worst_axis_1e-16_ohm_m2": 13.4}, "ground_state": {"method": "r²SCAN", "program": "dft", "energy_above_hull_meV_per_atom": 3, "magnetic_order": "none"}, "notes_on_the_results": {"notes": ["The plasma frequency is 4.35 eV in the ab plane and 4.82 along c, with a root mean square of 4.51. On their own k-mesh, these sums have 0.49 states per eV and atom at the Fermi level.", "The resistivity times λ is 13.4 × 10⁻¹⁶ Ω m² in the ab plane and 11.6 along c, with a harmonic mean of 12.7."]}, "run_times": {"this_property": ["r²SCAN single point with band energies, 10 runs (16 atoms, 200 k-points): from 6 s (bands at 38 k-points) to 42 s (bands at 676 k-points) on 16 vCPUs (AMD EPYC), summing to 4.5 min.", "BoltzTraP2, band interpolation and Boltzmann transport, 5 runs (16 atoms, 9 bands): from 6 s (38 irreducible k-points) to 21 s (1,352 irreducible k-points) on 4 vCPUs (AMD EPYC), summing to 49 s.", "Together these used 75 vCPU-minutes."]}}